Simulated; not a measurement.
{"formula": "SrZnFe(PO4)2", "space_group": "P-1", "property": "Bader charges", "method": {"name": "r²SCAN+U (U = 2.5 eV on Fe), with Bader's analysis of the density", "program": "our DFT code", "known_error": "In our tests on over 100 crystals, our DFT code's and VASP's mean charges of an element differed by 0.01 e in the median, and by about 0.3 e at most, in perchlorates, where our DFT code's match a calculation with all the electrons."}, "notes": ["Sites are numbered by element in the order of the structure's list, and are given only where an element's atoms differ by 0.05 e or more.", "A Bader charge is not an oxidation state: in a salt it's usually smaller, and in an alloy it also counts how the atoms share the space.", "Our own script averages the atoms' charges, and gives any maximum of the density on a bond between two like atoms of a non-metal or metalloid to those atoms.", "The remaining notes are on the crystal's structure and ground state.", "In our tests on oxides, the gap in r²SCAN with a U missed measured ones by 0.5 eV on average, and was about as often too wide as too narrow.", "r²SCAN+U can choose the wrong magnetic order, or give one to a crystal that really has none."], "values": {"mean_charges_e": {"Sr": 1.71, "Zn": 1.41, "Fe": 1.52, "P": 3.87, "O": -1.55}, "charges_of_unlike_sites_e": {"O1": -1.51, "O2": -1.58, "O3": -1.56, "O4": -1.54, "O5": -1.56, "O6": -1.58, "O7": -1.52, "O8": -1.53}, "mean_basin_volumes_Å3": {"Sr": 17.1, "Zn": 9.8, "Fe": 9.6, "P": 2.8, "O": 14.2}}, "structure": {"cell": {"a": 5.466, "b": 6.814, "c": 9.399, "alpha": 107.44, "beta": 105.84, "gamma": 98.02}, "sites": [["Sr", "2i", 0.1946, 0.2478, 0.4498], ["Zn", "2i", 0.3543, 0.2454, 0.86], ["Fe", "2i", 0.0721, 0.786, 0.9448], ["P", "2i", 0.1655, 0.6913, 0.2721], ["P", "2i", 0.4581, 0.7775, 0.7989], ["O", "2i", 0.0217, 0.3041, 0.8869], ["O", "2i", 0.1027, 0.8475, 0.4034], ["O", "2i", 0.1017, 0.4645, 0.2698], ["O", "2i", 0.262, 0.9244, 0.8094], ["O", "2i", 0.2574, 0.0857, 0.1389], ["O", "2i", 0.389, 0.6315, 0.6298], ["O", "2i", 0.4262, 0.6586, 0.9144], ["O", "2i", 0.4555, 0.7581, 0.286]], "relaxed_in": "r²SCAN+U (U = 2.5 eV on Fe)", "starting_structure": "a calculated one from the Materials Project"}, "ground_state": {"method": "r²SCAN+U", "program": "our DFT code", "energy_above_hull_meV_per_atom": 9, "magnetic_order": "antiferromagnetic"}, "run_times": {"this_property": ["Our DFT code, r²SCAN+U single point with Bader charges (52 atoms, 80 k-points, spin-polarised): 2.1 min on 16 vCPUs (AMD EPYC)."]}}